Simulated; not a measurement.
{"material": "amorphous Sc₀.₇Ga₀.₃O₁.₅ on InGaAs₂", "family": "amorphous insulators on silicon, germanium and other cubic channels", "design": {"channel": "InGaAs2", "host": "Sc", "guest": "Ga", "share": 0.3, "nitrogen": 0}, "what": "one periodic stack of amorphous Sc₀.₇Ga₀.₃O₁.₅ and InGaAs₂(001), with two interfaces", "formula": "Ga42In24Sc42As40O102", "method": "A stack is periodic, with two abrupt interfaces on InGaAs₂(001), and has no native oxide, interlayer, hydrogen or fixed charge. Both of the channel's faces end in Ga and In. The insulator has just enough extra anions to take the electrons of the faces' cut bonds. The channel is an unstrained, ordered cell of eight atoms, and not a random alloy. The insulator was melted and quenched between the faces by the learned potential PET-MAD, with every mass set to 25 u, under restraints that keep the channel whole, its back bonds free of anions, the anions apart and the film unpolarised. Then r²SCAN relaxed it for up to about eight steps at one k-point, with the channel's inner planes held, and lined up the two sides by the potentials at their atoms. The insulator's edges are medians over 6 cells of the glass alone, which PET-MAD quenched and r²SCAN relaxed. They are from PBE0 with 1/ε∞ of exact exchange, in one snapshot of PET-MAD's zero-point and 300 K vibrations. The channel's edges are HSE06's at r²SCAN's lattice, with the valence edge raised as spin–orbit coupling raises r²SCAN's. The code is our DFT code, but for the channel's lattice and spin–orbit shift and the glass's ε∞, which are VASP's.", "check_against_measurements": {"summary": "This method failed its check, against internal photoemission from one group on 12 channels and photoemission from seven groups on silicon. Between channels, a change in the insulator's conduction edge over the channel's valence edge was 0.68 eV off (root mean square), where 0.5 was allowed and predicting no change gives 0.70. A change of insulator was 0.69 eV off for electrons, against 0.64, and 0.87 for holes, against 0.92. Without silica, both were about twice as far off as predicting no change. Against internal photoemission, the conduction edges of insulators other than silica lay 0.5 eV too low on silicon, on average, and 0.5 eV too high on germanium. Barriers for holes were 0.7 eV too high on average, and Al₂O₃'s and HfO₂'s on silicon 0.9 to 2.3 eV too high. Nine of the alloy channels weren't compared, SiGe among them. The channel's gap, which the barrier for electrons subtracts, is unchecked, as are the density, the permittivity and the bonds.", "properties": {}}, "caveats": ["The potential feels no long-range field, and it sets where the ions near the interface end up, and so the interface's dipole. Melting eight pairs again in r²SCAN moved their mean barriers by up to 0.7 eV, and the standard errors leave that out.", "A stack has a gap if r²SCAN gives it over 0.3 eV at its one k-point. The others are averaged in, and the mean is unsound if they are the majority.", "By our own rule, a cell is partly crystallised if its cations' strongest Bragg peak is over half a perfect crystal's. Glassy ones have 0.15 to 0.4 of it, and some lie between.", "The hybrid's gaps of these glasses can miss those of real films by about 2 eV either way. Silica's is 9.9 eV against a measured 8.9 (Afanas'ev and Stesmans, 2000)."], "this_stack": {"electron_barrier_ev": 2.571, "hole_barrier_ev": 2.619, "r2scan_gap_at_one_k_point_ev": 1.26}, "mean_of_all_stacks": {"electron_barrier_ev": 2.447, "hole_barrier_ev": 2.742, "percent_with_a_gap": 100.0}, "partly_crystallised": false, "strongest_bragg_peak_of_the_cations": 0.18, "mean_atom_of_the_channel_faces": {"bonds_to_insulator_anions": 2.062, "bonds_to_insulator_cations": 0.25, "bonds_along_the_face": 0.0, "share_with_under_four_bonds": 0.062}, "largest_force_left_ev_angstrom": 0.063, "quench_ps": 13.8, "structure_from_learned_potential": {"lattice_angstrom": [[11.782, 0.0, 0.0], [0.0, 11.782, 0.0], [0.0, 0.0, 32.466]], "sites_fractional": [["Ga", 0.9897, 0.9948, 0.4658], ["In", 0.2737, 0.2648, 0.4612], ["Ga", 0.0292, 0.5074, 0.443], ["In", 0.234, 0.7351, 0.4685], ["Ga", 0.5151, 0.0293, 0.4448], ["In", 0.7361, 0.2318, 0.4507], ["Ga", 0.4903, 0.4863, 0.4574], ["In", 0.7722, 0.7729, 0.4499], ["As", 0.1356, 0.3666, 0.4063], ["As", 0.3791, 0.1365, 0.4055], ["As", 0.1174, 0.8759, 0.4167], ["As", 0.3846, 0.6336, 0.4147], ["As", 0.6138, 0.3764, 0.4092], ["As", 0.8934, 0.123, 0.4113], ["As", 0.6186, 0.8794, 0.4074], ["As", 0.8869, 0.625, 0.4062], ["Ga", 0.0033, 0.2494, 0.3636], ["In", 0.2437, 0.996, 0.3651], ["Ga", 0.0055, 0.7578, 0.3648], ["In", 0.2609, 0.5092, 0.3636], ["Ga", 0.5012, 0.2535, 0.3618], ["In", 0.7571, 0.0054, 0.3626], ["Ga", 0.4979, 0.7485, 0.3645], ["In", 0.7483, 0.5001, 0.3627], ["As", 0.1151, 0.125, 0.3175], ["As", 0.385, 0.375, 0.3175], ["As", 0.1151, 0.625, 0.3175], ["As", 0.385, 0.875, 0.3175], ["As", 0.6151, 0.125, 0.3175], ["As", 0.885, 0.375, 0.3175], ["As", 0.6151, 0.625, 0.3175], ["As", 0.885, 0.875, 0.3175], ["Ga", 0.0, 0.0, 0.2722], ["In", 0.25, 0.25, 0.2722], ["Ga", 0.0, 0.5, 0.2722], ["In", 0.25, 0.75, 0.2722], ["Ga", 0.5, 0.0, 0.2722], ["In", 0.75, 0.25, 0.2722], ["Ga", 0.5, 0.5, 0.2722], ["In", 0.75, 0.75, 0.2722], ["As", 0.1151, 0.375, 0.2268], ["As", 0.385, 0.125, 0.2268], ["As", 0.1151, 0.875, 0.2268], ["As", 0.385, 0.625, 0.2268], ["As", 0.6151, 0.375, 0.2268], ["As", 0.885, 0.125, 0.2268], ["As", 0.6151, 0.875, 0.2268], ["As", 0.885, 0.625, 0.2268], ["Ga", 0.0, 0.25, 0.1814], ["In", 0.25, 0.0, 0.1814], ["Ga", 0.0, 0.75, 0.1814], ["In", 0.25, 0.5, 0.1814], ["Ga", 0.5, 0.25, 0.1814], ["In", 0.75, 0.0, 0.1814], ["Ga", 0.5, 0.75, 0.1814], ["In", 0.75, 0.5, 0.1814], ["As", 0.1151, 0.125, 0.1361], ["As", 0.385, 0.375, 0.1361], ["As", 0.1151, 0.625, 0.1361], ["As", 0.385, 0.875, 0.1361], ["As", 0.6151, 0.125, 0.1361], ["As", 0.885, 0.375, 0.1361], ["As", 0.6151, 0.625, 0.1361], ["As", 0.885, 0.875, 0.1361], ["Ga", 0.0004, 0.0059, 0.0911], ["In", 0.25, 0.2458, 0.0907], ["Ga", 0.9972, 0.505, 0.0937], ["In", 0.245, 0.7582, 0.0889], ["Ga", 0.5029, 0.9996, 0.0894], ["In", 0.7429, 0.2543, 0.0875], ["Ga", 0.507, 0.4982, 0.0902], ["In", 0.7506, 0.7515, 0.0906], ["As", 0.114, 0.3846, 0.0488], ["As", 0.3858, 0.127, 0.0426], ["As", 0.1261, 0.9036, 0.0438], ["As", 0.3973, 0.6352, 0.0452], ["As", 0.6213, 0.3903, 0.0392], ["As", 0.8918, 0.1334, 0.0436], ["As", 0.6349, 0.8902, 0.043], ["As", 0.8939, 0.6288, 0.0478], ["Ga", 0.9956, 0.2776, 0.0009], ["In", 0.2775, 0.0063, 0.9863], ["Ga", 0.9987, 0.7755, 0.0091], ["In", 0.2822, 0.476, 0.0109], ["Ga", 0.4784, 0.2766, 0.0002], ["In", 0.8018, 0.9839, 0.9933], ["Ga", 0.5501, 0.7327, 0.005], ["In", 0.783, 0.5149, 0.9916], ["O", 0.8865, 0.8809, 0.4818], ["Sc", 0.0368, 0.7844, 0.8296], ["O", 0.3604, 0.0587, 0.9223], ["Sc", 0.9515, 0.4262, 0.9135], ["O", 0.5335, 0.798, 0.8728], ["Sc", 0.5075, 0.5651, 0.8307], ["O", 0.7383, 0.3443, 0.7865], ["O", 0.9374, 0.2153, 0.8047], ["O", 0.2164, 0.2841, 0.5888], ["O", 0.5245, 0.9572, 0.7756], ["O", 0.3266, 0.6547, 0.5191], ["O", 0.7922, 0.2362, 0.5111], ["O", 0.9973, 0.0694, 0.5156], ["O", 0.9972, 0.7365, 0.7725], ["Sc", 0.2353, 0.9241, 0.7131], ["O", 0.987, 0.4231, 0.4897], ["Sc", 0.5163, 0.6175, 0.7152], ["Ga", 0.8864, 0.3504, 0.5228], ["O", 0.1718, 0.6782, 0.8122], ["O", 0.6476, 0.6295, 0.9785], ["Sc", 0.1369, 0.4245, 0.6066], ["Ga", 0.6985, 0.5796, 0.5268], ["O", 0.5691, 0.0415, 0.6311], ["O", 0.1706, 0.7957, 0.6014], ["Sc", 0.04, 0.6945, 0.6122], ["O", 0.8399, 0.4503, 0.8637], ["Sc", 0.2379, 0.2999, 0.9216], ["Sc", 0.507, 0.1675, 0.9071], ["Sc", 0.0203, 0.5618, 0.5295], ["O", 0.4112, 0.9088, 0.5706], ["Sc", 0.7656, 0.791, 0.6754], ["O", 0.186, 0.763, 0.7103], ["O", 0.977, 0.716, 0.5536], ["O", 0.8801, 0.6995, 0.8425], ["O", 0.3482, 0.5992, 0.8537], ["O", 0.7053, 0.8368, 0.8026], ["Sc", 0.0158, 0.1284, 0.9173], ["Sc", 0.8011, 0.2953, 0.8451], ["Sc", 0.8579, 0.094, 0.5521], ["O", 0.0169, 0.3367, 0.6437], ["Ga", 0.8253, 0.5234, 0.6024], ["O", 0.9444, 0.2677, 0.8849], ["O", 0.2927, 0.8792, 0.7778], ["Sc", 0.171, 0.8199, 0.9236], ["Sc", 0.439, 0.89, 0.9134], ["O", 0.7958, 0.0242, 0.8542], ["Ga", 0.5782, 0.8083, 0.7711], ["O", 0.7526, 0.7216, 0.5119], ["O", 0.5346, 0.1926, 0.7939], ["O", 0.1985, 0.5638, 0.6401], ["O", 0.6255, 0.5701, 0.8793], ["O", 0.8101, 0.1462, 0.6225], ["O", 0.3848, 0.2825, 0.8867], ["O", 0.4661, 0.9921, 0.4967], ["O", 0.3709, 0.4046, 0.485], ["O", 0.2425, 0.8656, 0.5128], ["O", 0.9349, 0.767, 0.6516], ["Ga", 0.0433, 0.2765, 0.6948], ["O", 0.2274, 0.1562, 0.5077], ["O", 0.9412, 0.1586, 0.7026], ["O", 0.1548, 0.188, 0.8798], ["Sc", 0.8375, 0.246, 0.7426], ["O", 0.8809, 0.8349, 0.9764], ["Sc", 0.3285, 0.4992, 0.5359], ["O", 0.0949, 0.2209, 0.9601], ["O", 0.5575, 0.3066, 0.6382], ["Sc", 0.1249, 0.1608, 0.5604], ["O", 0.2899, 0.8622, 0.8725], ["Sc", 0.9183, 0.7296, 0.9226], ["Sc", 0.0788, 0.296, 0.8341], ["Sc", 0.6951, 0.9516, 0.6054], ["O", 0.0739, 0.4677, 0.8226], ["O", 0.2037, 0.5214, 0.7448], ["Sc", 0.6601, 0.4266, 0.6627], ["Ga", 0.9117, 0.5144, 0.6992], ["O", 0.952, 0.3793, 0.7254], ["O", 0.8005, 0.5581, 0.6633], ["O", 0.6152, 0.483, 0.7293], ["Ga", 0.6104, 0.0833, 0.7622], ["O", 0.572, 0.5278, 0.503], ["Sc", 0.4055, 0.021, 0.6158], ["Sc", 0.6215, 0.6967, 0.9201], ["O", 0.1366, 0.43, 0.9044], ["O", 0.7555, 0.789, 0.904], ["O", 0.2378, 0.044, 0.5819], ["Sc", 0.3179, 0.0103, 0.5262], ["Sc", 0.2451, 0.0369, 0.8756], ["Ga", 0.7326, 0.4907, 0.7677], ["O", 0.0958, 0.6181, 0.4765], ["Sc", 0.3117, 0.7782, 0.5634], ["O", 0.6895, 0.5995, 0.8044], ["O", 0.3433, 0.3452, 0.9747], ["O", 0.4488, 0.1552, 0.5624], ["O", 0.305, 0.8544, 0.9577], ["Ga", 0.3667, 0.5663, 0.634], ["O", 0.848, 0.0789, 0.9394], ["Sc", 0.8929, 0.0444, 0.806], ["Sc", 0.154, 0.9533, 0.624], ["O", 0.0271, 0.0693, 0.6098], ["Sc", 0.3987, 0.2772, 0.6031], ["O", 0.7778, 0.3799, 0.617], ["O", 0.367, 0.1722, 0.6485], ["Ga", 0.559, 0.0971, 0.527], ["Sc", 0.1785, 0.5645, 0.8603], ["Sc", 0.0102, 0.7884, 0.7082], ["Sc", 0.8229, 0.7272, 0.778], ["Ga", 0.5761, 0.6703, 0.6123], ["Sc", 0.3969, 0.2667, 0.8255], ["Ga", 0.3742, 0.0102, 0.7842], ["O", 0.0673, 0.7293, 0.9614], ["O", 0.3221, 0.0719, 0.7357], ["O", 0.6, 0.141, 0.4728], ["O", 0.5547, 0.1434, 0.7128], ["O", 0.8477, 0.8205, 0.7277], ["Sc", 0.5642, 0.3213, 0.7536], ["Sc", 0.6442, 0.1727, 0.6574], ["Ga", 0.3952, 0.1749, 0.7028], ["O", 0.6866, 0.5915, 0.5839], ["Sc", 0.6788, 0.8856, 0.8615], ["O", 0.7155, 0.2961, 0.7026], ["Sc", 0.2606, 0.3655, 0.7492], ["O", 0.9841, 0.5316, 0.5987], ["Sc", 0.9262, 0.0379, 0.6589], ["O", 0.4831, 0.4141, 0.8039], ["O", 0.517, 0.7951, 0.9547], ["O", 0.9617, 0.2663, 0.5642], ["Ga", 0.7704, 0.5876, 0.8554], ["O", 0.8479, 0.9256, 0.5726], ["O", 0.02, 0.9494, 0.8236], ["O", 0.9025, 0.3767, 0.9713], ["O", 0.4239, 0.6806, 0.6005], ["O", 0.7641, 0.0949, 0.7646], ["O", 0.8328, 0.4944, 0.5396], ["O", 0.7786, 0.9545, 0.6614], ["O", 0.411, 0.3179, 0.7273], ["O", 0.5972, 0.0108, 0.9008], ["O", 0.8615, 0.5653, 0.7528], ["O", 0.2999, 0.9461, 0.6582], ["O", 0.5544, 0.5674, 0.6558], ["Ga", 0.2045, 0.6124, 0.6969], ["O", 0.5528, 0.2027, 0.9605], ["O", 0.8676, 0.5761, 0.9335], ["O", 0.0358, 0.6063, 0.7029], ["Ga", 0.737, 0.0959, 0.9006], ["O", 0.3745, 0.4499, 0.5958], ["O", 0.2366, 0.3, 0.806], ["Ga", 0.8937, 0.2776, 0.6162], ["O", 0.6779, 0.2292, 0.8812], ["O", 0.0821, 0.7066, 0.8851], ["Sc", 0.3238, 0.7555, 0.8194], ["O", 0.3546, 0.0892, 0.8317], ["O", 0.6537, 0.7959, 0.6255], ["O", 0.0728, 0.9479, 0.6863], ["O", 0.3636, 0.599, 0.6903], ["Ga", 0.8717, 0.8164, 0.5345], ["O", 0.6865, 0.0525, 0.5523], ["O", 0.1858, 0.2706, 0.7103], ["O", 0.1648, 0.4993, 0.5515], ["O", 0.4717, 0.6952, 0.7853], ["O", 0.1137, 0.9816, 0.9179], ["Sc", 0.0622, 0.5743, 0.7721], ["O", 0.6214, 0.7504, 0.7202]]}, "structure_after_r2scan": {"lattice_angstrom": [[11.782, 0.0, 0.0], [0.0, 11.782, 0.0], [0.0, 0.0, 32.466]], "sites_fractional": [["Ga", 0.9819, 0.9925, 0.4673], ["In", 0.2643, 0.2555, 0.4613], ["Ga", 0.0187, 0.4998, 0.4424], ["In", 0.2235, 0.726, 0.4688], ["Ga", 0.5081, 0.0253, 0.4444], ["In", 0.7297, 0.2265, 0.4535], ["Ga", 0.4775, 0.4814, 0.4559], ["In", 0.7677, 0.7697, 0.4489], ["As", 0.1299, 0.3619, 0.4063], ["As", 0.3748, 0.1345, 0.4049], ["As", 0.1109, 0.8719, 0.4172], ["As", 0.3786, 0.6327, 0.4144], ["As", 0.6085, 0.371, 0.4101], ["As", 0.8892, 0.1229, 0.4123], ["As", 0.6134, 0.8762, 0.4073], ["As", 0.8823, 0.6227, 0.4053], ["Ga", 0.9995, 0.247, 0.3636], ["In", 0.2398, 0.9916, 0.3658], ["Ga", 0.0031, 0.7557, 0.3648], ["In", 0.2569, 0.5054, 0.3642], ["Ga", 0.4994, 0.251, 0.3618], ["In", 0.7545, 0.003, 0.3635], ["Ga", 0.4946, 0.7452, 0.3642], ["In", 0.7433, 0.4952, 0.3633], ["As", 0.1151, 0.125, 0.3175], ["As", 0.385, 0.375, 0.3175], ["As", 0.1151, 0.625, 0.3175], ["As", 0.385, 0.875, 0.3175], ["As", 0.6151, 0.125, 0.3175], ["As", 0.885, 0.375, 0.3175], ["As", 0.6151, 0.625, 0.3175], ["As", 0.885, 0.875, 0.3175], ["Ga", 0.0, 0.0, 0.2722], ["In", 0.25, 0.25, 0.2722], ["Ga", 0.0, 0.5, 0.2722], ["In", 0.25, 0.75, 0.2722], ["Ga", 0.5, 0.0, 0.2722], ["In", 0.75, 0.25, 0.2722], ["Ga", 0.5, 0.5, 0.2722], ["In", 0.75, 0.75, 0.2722], ["As", 0.1151, 0.375, 0.2268], ["As", 0.385, 0.125, 0.2268], ["As", 0.1151, 0.875, 0.2268], ["As", 0.385, 0.625, 0.2268], ["As", 0.6151, 0.375, 0.2268], ["As", 0.885, 0.125, 0.2268], ["As", 0.6151, 0.875, 0.2268], ["As", 0.885, 0.625, 0.2268], ["Ga", 0.0, 0.25, 0.1814], ["In", 0.25, 0.0, 0.1814], ["Ga", 0.0, 0.75, 0.1814], ["In", 0.25, 0.5, 0.1814], ["Ga", 0.5, 0.25, 0.1814], ["In", 0.75, 0.0, 0.1814], ["Ga", 0.5, 0.75, 0.1814], ["In", 0.75, 0.5, 0.1814], ["As", 0.1151, 0.125, 0.1361], ["As", 0.385, 0.375, 0.1361], ["As", 0.1151, 0.625, 0.1361], ["As", 0.385, 0.875, 0.1361], ["As", 0.6151, 0.125, 0.1361], ["As", 0.885, 0.375, 0.1361], ["As", 0.6151, 0.625, 0.1361], ["As", 0.885, 0.875, 0.1361], ["Ga", 0.0005, 0.0044, 0.0908], ["In", 0.2503, 0.2442, 0.0904], ["Ga", 0.9987, 0.5018, 0.0931], ["In", 0.2457, 0.7559, 0.0889], ["Ga", 0.503, 0.9981, 0.0895], ["In", 0.7428, 0.2522, 0.0872], ["Ga", 0.5065, 0.496, 0.0898], ["In", 0.7515, 0.7493, 0.0904], ["As", 0.1093, 0.3766, 0.0475], ["As", 0.3813, 0.1181, 0.0426], ["As", 0.1208, 0.895, 0.0431], ["As", 0.3917, 0.6267, 0.045], ["As", 0.6146, 0.3818, 0.0383], ["As", 0.8855, 0.1236, 0.0433], ["As", 0.6281, 0.882, 0.0423], ["As", 0.888, 0.619, 0.0474], ["Ga", 0.9897, 0.2642, 0.0005], ["In", 0.2757, 0.9878, 0.9878], ["Ga", 0.9925, 0.7643, 0.0087], ["In", 0.2752, 0.4698, 0.0091], ["Ga", 0.4676, 0.2672, 0.9989], ["In", 0.7925, 0.9707, 0.9934], ["Ga", 0.5447, 0.7205, 0.005], ["In", 0.7761, 0.5006, 0.9915], ["O", 0.8801, 0.8766, 0.4817], ["Sc", 0.0098, 0.7534, 0.8256], ["O", 0.3474, 0.0405, 0.9236], ["Sc", 0.9329, 0.4062, 0.9122], ["O", 0.5209, 0.7777, 0.8732], ["Sc", 0.485, 0.5469, 0.8314], ["O", 0.7149, 0.3216, 0.784], ["O", 0.9157, 0.1925, 0.8041], ["O", 0.1997, 0.2722, 0.5918], ["O", 0.5045, 0.9363, 0.7741], ["O", 0.3103, 0.6421, 0.5195], ["O", 0.7887, 0.2247, 0.5139], ["O", 0.9852, 0.0637, 0.518], ["O", 0.9758, 0.6962, 0.7684], ["Sc", 0.2175, 0.9014, 0.7117], ["O", 0.9735, 0.4134, 0.488], ["Sc", 0.4996, 0.5941, 0.7122], ["Ga", 0.8789, 0.3431, 0.5246], ["O", 0.1527, 0.6605, 0.8126], ["O", 0.6417, 0.6178, 0.9788], ["Sc", 0.1036, 0.4052, 0.6043], ["Ga", 0.6871, 0.5751, 0.5244], ["O", 0.5555, 0.026, 0.6302], ["O", 0.1544, 0.7816, 0.6007], ["Sc", 0.0241, 0.6789, 0.6128], ["O", 0.8178, 0.4266, 0.8625], ["Sc", 0.218, 0.2831, 0.9221], ["Sc", 0.4922, 0.1511, 0.907], ["Sc", 0.0062, 0.5536, 0.5283], ["O", 0.4002, 0.8967, 0.5698], ["Sc", 0.7481, 0.7795, 0.6751], ["O", 0.1677, 0.7402, 0.7058], ["O", 0.9672, 0.7073, 0.553], ["O", 0.8558, 0.6682, 0.8362], ["O", 0.3262, 0.5802, 0.8539], ["O", 0.6862, 0.8141, 0.8019], ["Sc", 0.9998, 0.11, 0.917], ["Sc", 0.7825, 0.2715, 0.8439], ["Sc", 0.8419, 0.0794, 0.5545], ["O", 0.9746, 0.3451, 0.6509], ["Ga", 0.8037, 0.512, 0.5995], ["O", 0.9258, 0.2465, 0.884], ["O", 0.2734, 0.8563, 0.7753], ["Sc", 0.1556, 0.8018, 0.9216], ["Sc", 0.427, 0.8712, 0.9132], ["O", 0.7769, 0.0055, 0.8536], ["Ga", 0.5571, 0.7864, 0.7716], ["O", 0.745, 0.7159, 0.5099], ["O", 0.5107, 0.1698, 0.7957], ["O", 0.1782, 0.5421, 0.6372], ["O", 0.6065, 0.5521, 0.8785], ["O", 0.799, 0.1333, 0.6198], ["O", 0.3626, 0.257, 0.8864], ["O", 0.4536, 0.9856, 0.495], ["O", 0.359, 0.3986, 0.4832], ["O", 0.2309, 0.8567, 0.5127], ["O", 0.9137, 0.752, 0.6505], ["Ga", 0.0251, 0.26, 0.6962], ["O", 0.2162, 0.1481, 0.5079], ["O", 0.9279, 0.1397, 0.7026], ["O", 0.1366, 0.1686, 0.8796], ["Sc", 0.82, 0.2264, 0.7419], ["O", 0.8736, 0.8228, 0.9763], ["Sc", 0.3105, 0.4855, 0.5353], ["O", 0.0846, 0.2026, 0.9593], ["O", 0.542, 0.2853, 0.6382], ["Sc", 0.1119, 0.1487, 0.5617], ["O", 0.2755, 0.8442, 0.8721], ["Sc", 0.9056, 0.711, 0.9241], ["Sc", 0.0569, 0.2735, 0.8339], ["Sc", 0.6762, 0.9329, 0.604], ["O", 0.0496, 0.4438, 0.8213], ["O", 0.1752, 0.4979, 0.7432], ["Sc", 0.6441, 0.4073, 0.6599], ["Ga", 0.9, 0.4781, 0.6913], ["O", 0.9471, 0.3639, 0.7317], ["O", 0.7837, 0.5314, 0.6593], ["O", 0.5901, 0.4541, 0.7267], ["Ga", 0.5883, 0.0655, 0.7624], ["O", 0.5633, 0.5246, 0.4994], ["Sc", 0.3909, 0.0052, 0.6165], ["Sc", 0.6105, 0.6782, 0.9201], ["O", 0.1156, 0.4098, 0.9026], ["O", 0.7455, 0.7686, 0.9025], ["O", 0.225, 0.0309, 0.582], ["Sc", 0.3072, 0.0014, 0.5265], ["Sc", 0.2308, 0.0193, 0.8775], ["Ga", 0.7113, 0.4671, 0.7633], ["O", 0.0852, 0.61, 0.4758], ["Sc", 0.297, 0.7672, 0.5636], ["O", 0.6647, 0.5706, 0.8014], ["O", 0.3327, 0.3358, 0.9732], ["O", 0.4333, 0.1421, 0.5618], ["O", 0.2895, 0.8383, 0.9564], ["Ga", 0.342, 0.5471, 0.6317], ["O", 0.8323, 0.0612, 0.9386], ["Sc", 0.8675, 0.021, 0.8032], ["Sc", 0.1391, 0.9384, 0.6235], ["O", 0.0136, 0.058, 0.6095], ["Sc", 0.3848, 0.2631, 0.6034], ["O", 0.7497, 0.3664, 0.608], ["O", 0.3526, 0.1551, 0.6482], ["Ga", 0.5458, 0.0867, 0.5271], ["Sc", 0.155, 0.5459, 0.8581], ["Sc", 0.9921, 0.7631, 0.7072], ["Sc", 0.7992, 0.7016, 0.774], ["Ga", 0.5567, 0.6552, 0.6118], ["Sc", 0.3668, 0.2403, 0.8256], ["Ga", 0.3533, 0.9871, 0.7826], ["O", 0.0576, 0.7121, 0.9613], ["O", 0.3054, 0.0508, 0.734], ["O", 0.5921, 0.1349, 0.4734], ["O", 0.5405, 0.1317, 0.7131], ["O", 0.8322, 0.8059, 0.727], ["Sc", 0.5336, 0.3079, 0.7597], ["Sc", 0.6326, 0.1542, 0.6579], ["Ga", 0.3795, 0.1563, 0.7025], ["O", 0.6689, 0.5864, 0.581], ["Sc", 0.6651, 0.8645, 0.8607], ["O", 0.7242, 0.2799, 0.6943], ["Sc", 0.2363, 0.3435, 0.7474], ["O", 0.9628, 0.5219, 0.5967], ["Sc", 0.9126, 0.02, 0.6582], ["O", 0.4547, 0.3927, 0.8057], ["O", 0.5066, 0.7791, 0.9547], ["O", 0.9627, 0.2781, 0.5689], ["Ga", 0.7477, 0.5621, 0.8521], ["O", 0.8346, 0.9125, 0.5733], ["O", 0.9869, 0.9145, 0.8143], ["O", 0.8945, 0.36, 0.9711], ["O", 0.4033, 0.6667, 0.6017], ["O", 0.7421, 0.0773, 0.7625], ["O", 0.8196, 0.4892, 0.5366], ["O", 0.7608, 0.9427, 0.6598], ["O", 0.3883, 0.2962, 0.7289], ["O", 0.5797, 0.9915, 0.9006], ["O", 0.8338, 0.5428, 0.7448], ["O", 0.2848, 0.9267, 0.6573], ["O", 0.5437, 0.5522, 0.6548], ["Ga", 0.1835, 0.5875, 0.6955], ["O", 0.5414, 0.1919, 0.9595], ["O", 0.8524, 0.5563, 0.9328], ["O", 0.0151, 0.5819, 0.6965], ["Ga", 0.7194, 0.0756, 0.9004], ["O", 0.3696, 0.4355, 0.5928], ["O", 0.2105, 0.2749, 0.8036], ["Ga", 0.8687, 0.272, 0.6168], ["O", 0.6591, 0.2076, 0.88], ["O", 0.0547, 0.6895, 0.8842], ["Sc", 0.3014, 0.7363, 0.8193], ["O", 0.3284, 0.0654, 0.8299], ["O", 0.6333, 0.7809, 0.6262], ["O", 0.0561, 0.9277, 0.6842], ["O", 0.3438, 0.5693, 0.6886], ["Ga", 0.8631, 0.8076, 0.5341], ["O", 0.6727, 0.0364, 0.5512], ["O", 0.1717, 0.255, 0.7039], ["O", 0.1464, 0.4822, 0.5509], ["O", 0.4508, 0.6757, 0.7868], ["O", 0.093, 0.9608, 0.9138], ["Sc", 0.0214, 0.5294, 0.7669], ["O", 0.6067, 0.726, 0.7216]]}, "definitions": "The barrier for holes is the channel's valence edge less the insulator's, and that for electrons is the insulator's conduction edge less the channel's. By our own rule, the glass's valence edge passes over one filled level for every 20 anions, which in oxides usually puts it 0.2 to 0.7 eV under the highest, and with nitrogen can put it further. Its conduction edge passes over up to as many empty levels that are spread over fewer than ten atoms.", "run_times": ["r²SCAN and HSE06 on the channel's crystal in our DFT code (8 atoms): 279 s on 16 vCPUs (AMD EPYC).", "melt, quench and vibrations of the glass with PET-MAD, 6 runs (110 atoms): 2,546 to 2,725 s each on 4 vCPUs (Intel Xeon).", "r²SCAN relaxation of the glass in our DFT code, 6 runs (110 atoms): 106 to 721 s each on 16 vCPUs (AMD EPYC, Intel Xeon).", "levels of the glass in our DFT code, once with HSE06 and twice with dielectric-dependent PBE0, 6 runs (110 atoms): 258 to 551 s each on 16 vCPUs (AMD EPYC, Intel Xeon).", "melt and quench of the insulator on the channel with PET-MAD, 10 runs (250 atoms): 1,109 to 1,660 s each on 16 vCPUs (AMD EPYC).", "r²SCAN relaxation of the stack in our DFT code, 10 runs (250 atoms): 222 to 806 s each on 16 vCPUs (AMD EPYC, Intel Xeon)."]}